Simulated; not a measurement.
{"formula": "TbH2Br", "space_group": "R-3m", "property": "refractive index and optical absorption", "method": {"name": "r²SCAN+rVV10 by independent particles, moved to HSE06's gap, without excitons, local fields, phonons or spin–orbit coupling", "program": "our DFT code"}, "notes": ["Local fields would lower the index and the absorption most for light polarised perpendicular to its layers. In our tests on four layered semiconductors, that index less the one within the layers was 0.2 to 0.6 too high, so a large birefringence may be half the real one, and a small one many times too small or of the wrong sign. The 4f electrons of Tb are held in the core, so every transition from or to them is missing, and the real crystal can absorb light below these onsets.", "The onsets share the error of HSE06's gap. In our tests on six semiconductors with 4f electrons in the core, HSE06's gap was narrower than the measured one, mostly an edge of absorption, by 0.35 eV on average and by up to 0.6.", "The remaining notes are on the crystal's structure and ground state.", "Tb is calculated as trivalent, with its 4f electrons held in the core, so their moment and levels are left out. Its PAW file is pslibrary's, regenerated with an added f projector that was set by agreement with VASP.", "The gap in r²SCAN+rVV10 is typically 20 to 30% too narrow, by our tests."], "values": {"refractive_index_at_long_wavelengths": 2.26, "electronic_permittivity": 5.09, "refractive_index_at_589_nm": 2.41, "refractive_index_at_589_nm_by_polarisation": {"across c": 2.49, "along c": 2.24}, "birefringence_at_long_wavelengths": 0.15, "birefringence_at_589_nm": 0.248, "abbe_number": null, "onset_of_direct_absorption_at_1_per_μm_eV": 2.69, "onset_above_band_gap_eV": 0.3, "onset_of_direct_absorption_at_10_per_μm_eV": 2.73, "direct_absorption_at_589_nm_per_μm": 0, "efficiency_of_an_ideal_solar_cell_0.5_μm_thick_by_direct_absorption_percent": 7.7}, "structure": {"cell": {"a": 3.755, "c": 30.834}, "sites": [["Tb", "6c", 0, 0, 0.1146], ["H", "6c", 0, 0, 0.1867], ["H", "6c", 0, 0, 0.4544], ["Br", "6c", 0, 0, 0.2816]], "relaxed_in": "r²SCAN+rVV10", "starting_structure": "a calculated one from the Materials Project"}, "ground_state": {"method": "r²SCAN+rVV10", "program": "our DFT code", "energy_above_hull_meV_per_atom": 0, "magnetic_order_without_4f_moments": "none"}, "notes_on_the_results": {"notes": ["Every transition is moved up by 0.42 eV, which makes the least direct gap 2.69 eV, as in HSE06. The band gap in HSE06 is 2.39 eV, and without phonons nothing is absorbed between the two.", "The transition across r²SCAN+rVV10's least direct gap, at Γ, is allowed: its Kane energy 2|p|²/m is 11.12 eV, as a mean over polarisations (17 across c and 0.00 along c). That is summed over the 2 transitions within about 0.03 eV of the lowest.", "Some polarisation reaches 1 per μm at 2.69 eV, and at 2.89 eV all of them do, a spread of 0.20 eV. By axis, it is first reached at 2.69 eV across c and 2.89 eV along c.", "Up to 10 eV, the mean ε₂, smoothed, has peaks of 1.9 at 2.9 eV, 5.5 at 5.5 eV and 7.5 at 7.2 eV.", "The mean index rises by 0.2173 from 656 to 486 nm, for an Abbe number of 6.5, which doesn't count, since the crystal absorbs at or near those wavelengths.", "Sunlight (AM1.5G) offers 7.6 mA/cm² above the band gap of 2.39 eV, of which a film 500 nm thick on a mirror, with no reflection at its front, absorbs 4.1 by direct transitions. With only the radiative loss of a perfect absorber with that gap, a film's efficiency would be 7.7%."], "on_the_method": {"known_error": "We have no test with 4f electrons held in the core, and in our tests on 54 other crystals with direct gaps over 1.2 eV, it missed the refractive index measured below the gap by 3% on average."}}, "run_times": {"this_property": ["Our DFT code, HSE06 single point with band energies (8 atoms, 100 k-points, bands at 2 k-points): 37 s on 16 vCPUs (AMD EPYC).", "Our DFT code, r²SCAN+rVV10 single point with independent-particle optics, 2 runs (8 atoms, 169 k-points): 8 s (1 k-point for the optics, 23 empty bands) and 48 s (37 empty bands) on 4 vCPUs (AMD EPYC).", "Together these used 14 vCPU-minutes."]}}